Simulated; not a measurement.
{"material": "amorphous Ge₂₂As₁₁Sb₅Te₆₂", "family": "selector and phase-change alloys", "design": {"base": "Te", "second": "Ge", "second_percent": 22, "third": "As", "third_percent": 11, "fourth": "Sb", "fourth_percent": 5}, "nominal_atomic_percent": {"As": 11.0, "Ge": 22.0, "Sb": 5.0, "Te": 62.0}, "method": "One cell of this glass, which learned potentials quenched from the melt and DFT then relaxed. One cell's values scatter about the glass's. The melts were cooled under a load, which was chosen to bring six trial glasses near their measured densities. So fast a quench leaves more disorder than a real glass has, and the composition may really crystallise or unmix. VASP then calculated the cells in r²SCAN+rVV10 at one k-point, without spin. A cell counts as relaxed if no force is over 0.15 eV/Å. A learned potential proposes how the ions follow a strain or a field, and directions in which it slides are pinned. That can leave one cell's modulus a fifth too high. The moduli are Voigt's averages, an upper bound. Neighbours are counted within 0.4 Å of the sum of their covalent radii but not across four-membered rings, and their means are over the atoms. The mean bond length averages each kind of bond's median. The formation energy is from the elements' crystals and molecules, whose runs had their own cutoff and k-meshes, with no correction. The electrons' responses are plain r²SCAN's. The spectrum is of independent electrons on a finer mesh, with the empty bands raised by HSE06's shift. Tauc's line is fitted where α is 100,000 to 400,000 per cm. The index is at 1550 nm, from that spectrum alone. The index leaves out the defects' absorption, below the Tauc gap or under 0.25 eV in r²SCAN. A nearly gapless cell's index can be a fifth from the others'.", "check_against_measurements": {"summary": "Against measurements on chalcogenide films and glasses, this method's mean error, and its root-mean-square error in a change, were: density 3% low and 4% (32 cases, and 1 with no value); Young's modulus 14% low and 20% (32 cases); index 7% high and 11% (18 cases); dielectric constant κ 4% high and 24% (8 cases, and 2 with no value); Tauc gap 22% low and 29% (27 cases). Over amorphous materials of all sorts, they were 1% high and 2% for 50 bond lengths, and 1% high and 13% for 53 coordination numbers. Between like materials the Tauc gap did no better than predicting no change. There were too few cases to judge dielectric constant κ. No formation energy or thermal conductivity was compared.", "properties": {"density": {"bar": "met", "least_change_taken_as_resolved": "10%"}, "Young's modulus": {"bar": "missed, with an error in a change of 20%, against a bar of 13% and 44% for predicting no change", "least_change_taken_as_resolved": "22%"}, "refractive index": {"bar": "missed, with an error in a change of 11%, against a bar of 3.5% and 22% for predicting no change", "least_change_taken_as_resolved": "13%"}, "mean bond length": {"bar": "missed, with an error in a change of 2.7% among films, against a bar of 2% and 22% for predicting no change", "least_change_taken_as_resolved": "4%"}, "mean coordination number": {"bar": "missed, with an error in a change of 13% (15% among films), against a bar of 10% and 69% for predicting no change", "least_change_taken_as_resolved": "17%"}}, "failed": {"Tauc gap, between like materials": "an error in a change of 29%, against a bar of 9% and 24% for predicting no change"}}, "atoms_in_the_cell": {"As": 11, "Ge": 22, "Sb": 5, "Te": 62}, "density_g_per_cm3": 5.531, "youngs_modulus_gpa": 21.204, "mean_coordination": 2.64, "mean_bond_length_angstrom": 2.69, "formation_energy_ev_per_atom": 0.052, "bulk_modulus_gpa": 17.58, "shear_modulus_gpa": 8.162, "failures": [], "structure_from_the_learned_potential": {"cubic_cell_side_angstrom": 14.801, "positions_angstrom": {"As": [[5.136, 2.829, 13.975], [9.925, 5.676, 9.02], [12.409, 13.802, 6.066], [12.426, 12.411, 2.579], [10.132, 2.019, 1.012], [4.942, 12.181, 11.921], [6.396, 3.863, 8.555], [1.223, 8.981, 4.015], [6.484, 1.329, 11.576], [11.75, 6.617, 10.484], [11.604, 2.101, 13.83]], "Ge": [[10.169, 3.24, 5.155], [3.112, 1.514, 13.427], [14.795, 2.571, 0.905], [4.085, 1.258, 8.365], [3.138, 7.806, 2.6], [13.726, 4.655, 4.445], [14.406, 10.488, 14.133], [3.624, 8.572, 6.888], [9.172, 9.279, 10.333], [4.698, 11.199, 4.492], [0.481, 9.161, 10.098], [13.967, 0.783, 5.228], [10.933, 10.411, 2.744], [12.772, 3.222, 7.832], [7.983, 4.977, 2.034], [3.232, 14.747, 5.402], [8.387, 11.424, 5.501], [6.654, 8.375, 3.492], [4.392, 6.218, 0.539], [6.68, 13.837, 12.659], [8.375, 11.642, 10.246], [14.795, 0.348, 12.506]], "Sb": [[2.784, 12.051, 14.377], [7.98, 4.726, 10.69], [6.565, 3.846, 4.077], [2.527, 5.2, 8.313], [3.848, 7.931, 11.141]], "Te": [[10.827, 1.585, 7.228], [4.4, 3.574, 1.623], [14.338, 9.401, 7.576], [1.167, 14.673, 3.806], [12.978, 3.615, 10.358], [12.233, 12.503, 10.67], [8.299, 1.664, 3.888], [10.694, 6.381, 12.84], [8.415, 11.073, 2.922], [12.471, 5.484, 6.572], [10.842, 14.052, 3.907], [2.347, 10.966, 5.509], [9.042, 12.747, 12.493], [0.776, 12.063, 12.383], [4.738, 10.069, 2.167], [1.2, 7.4, 6.149], [0.799, 11.333, 1.516], [5.259, 13.699, 4.073], [6.302, 9.918, 6.179], [11.736, 9.244, 10.194], [3.363, 14.746, 11.369], [13.664, 11.704, 4.784], [12.608, 2.411, 3.579], [5.961, 12.163, 9.472], [5.812, 9.744, 12.721], [7.992, 4.648, 6.561], [11.196, 8.751, 0.762], [7.0, 7.126, 0.929], [6.488, 14.442, 0.417], [0.306, 2.196, 7.114], [2.88, 13.791, 7.808], [14.112, 12.122, 8.682], [12.89, 0.731, 10.556], [10.453, 5.726, 2.621], [9.041, 2.155, 11.337], [2.957, 9.983, 9.37], [12.765, 4.231, 0.087], [9.387, 7.224, 4.737], [4.611, 6.671, 4.488], [1.381, 3.853, 4.666], [2.808, 8.714, 13.747], [13.949, 6.596, 2.694], [11.852, 10.93, 13.99], [4.65, 5.115, 12.81], [13.173, 0.193, 14.74], [4.982, 6.54, 8.459], [6.688, 1.07, 8.976], [2.948, 14.727, 0.656], [3.042, 2.962, 10.029], [8.432, 7.743, 8.361], [1.191, 6.465, 10.49], [8.388, 3.564, 14.679], [10.548, 10.864, 6.871], [11.687, 9.012, 4.855], [4.238, 2.318, 5.966], [0.1, 7.936, 13.86], [0.945, 2.976, 13.158], [9.306, 14.307, 0.675], [8.473, 8.196, 12.582], [9.75, 13.162, 8.586], [1.451, 5.065, 2.012], [7.753, 13.707, 6.547]]}}, "structure_relaxed_by_dft": {"cubic_cell_side_angstrom": 14.866, "positions_angstrom": {"As": [[5.372, 2.69, 14.065], [10.019, 5.621, 9.078], [12.416, 13.911, 6.067], [12.511, 12.449, 2.594], [10.406, 2.153, 0.838], [4.9, 12.701, 12.162], [6.181, 4.005, 8.223], [1.183, 9.176, 4.199], [6.613, 1.602, 11.581], [12.017, 6.255, 10.442], [11.942, 2.208, 13.745]], "Ge": [[10.218, 3.272, 4.992], [3.313, 1.353, 13.557], [0.087, 2.464, 1.09], [4.051, 1.338, 8.423], [2.952, 8.022, 2.636], [13.886, 4.617, 4.459], [14.29, 10.413, 14.277], [3.483, 8.886, 7.184], [9.077, 9.49, 10.145], [4.662, 11.279, 4.638], [0.2, 8.809, 10.295], [14.047, 0.744, 5.163], [10.942, 10.498, 2.785], [12.744, 3.187, 7.757], [8.2, 5.162, 2.034], [3.218, 0.478, 5.106], [8.2, 11.606, 5.448], [6.647, 8.406, 3.466], [4.544, 6.011, 0.666], [6.807, 14.209, 12.705], [8.08, 11.798, 10.156], [0.42, 14.797, 13.003]], "Sb": [[2.812, 11.644, 14.522], [8.484, 5.007, 11.267], [6.69, 3.964, 3.974], [2.455, 5.131, 8.347], [3.725, 7.694, 11.319]], "Te": [[10.813, 1.564, 7.07], [4.54, 3.354, 1.657], [14.048, 9.003, 7.825], [1.066, 14.691, 3.598], [12.491, 3.61, 10.324], [12.325, 12.469, 10.701], [8.387, 1.726, 3.697], [10.809, 5.774, 12.745], [8.43, 11.24, 2.85], [12.596, 5.489, 6.551], [10.929, 14.16, 3.876], [2.285, 11.137, 5.655], [8.946, 12.753, 12.425], [0.772, 11.777, 12.506], [4.675, 10.171, 2.276], [1.168, 7.591, 6.379], [0.735, 11.171, 1.574], [5.282, 13.773, 4.075], [6.288, 9.946, 6.28], [11.72, 9.702, 10.301], [3.324, 14.707, 11.369], [13.667, 11.744, 4.865], [12.678, 2.427, 3.549], [5.579, 12.239, 9.648], [5.728, 9.476, 12.718], [8.044, 4.768, 6.489], [11.106, 8.822, 0.778], [7.076, 7.235, 0.901], [6.812, 14.581, 0.442], [0.245, 2.177, 7.137], [2.839, 14.082, 7.483], [14.509, 13.006, 9.014], [14.161, 0.465, 10.487], [10.671, 5.871, 2.607], [9.167, 2.187, 11.33], [2.652, 9.851, 9.658], [13.134, 4.245, 0.088], [9.481, 7.315, 4.681], [4.611, 6.634, 4.256], [1.52, 3.914, 4.724], [2.561, 8.281, 13.905], [14.196, 6.592, 2.769], [11.778, 11.068, 14.128], [4.927, 5.035, 12.967], [13.217, 0.175, 14.86], [4.908, 6.57, 8.459], [6.618, 1.077, 9.002], [3.161, 14.413, 0.585], [3.068, 3.01, 10.161], [8.654, 7.767, 8.239], [1.047, 6.204, 10.591], [8.476, 3.654, 14.77], [10.319, 11.209, 6.929], [11.68, 9.204, 4.962], [4.56, 2.899, 6.365], [14.708, 7.808, 13.979], [1.101, 2.74, 13.361], [9.616, 14.499, 0.46], [8.264, 8.364, 12.418], [9.36, 13.397, 8.506], [1.554, 4.944, 2.004], [7.313, 13.892, 6.398]]}}, "run_times": ["melt and quench on a learned NEP in LAMMPS, and an anneal on PET-MAD-S 1.6, 6 runs (100 atoms): 812 to 1,112 s each on 4 vCPUs (AMD EPYC).", "r²SCAN+rVV10 relaxation in VASP, 6 runs (100 atoms): 1,222 to 2,436 s each on 16 vCPUs (AMD EPYC).", "r²SCAN response to a field in VASP, with no result: 93 s on 16 vCPUs (AMD EPYC).", "r²SCAN+rVV10 elastic constants in VASP, 6 runs (100 atoms): 1,032 to 1,799 s each on 16 vCPUs (AMD EPYC, Intel Xeon).", "HSE06 levels in VASP, 4 runs (100 atoms): 100 to 331 s each on 16 vCPUs (AMD EPYC).", "r²SCAN optical spectrum in VASP, 4 runs (100 atoms): 520 to 727 s each on 16 vCPUs (AMD EPYC, Intel Xeon).", "r²SCAN response to a field in VASP, 3 runs (100 atoms): 2,037 to 3,729 s each on 16 vCPUs (AMD EPYC, Intel Xeon).", "r²SCAN+rVV10 force constants in VASP, 3 runs (100 atoms): 577 to 1,121 s each on 16 vCPUs (AMD EPYC, Intel Xeon)."]}